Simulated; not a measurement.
{"material": "amorphous La₀.₉Sc₀.₁O₁.₅ on GaN", "family": "amorphous insulators on GaN and silicon carbide", "design": {"channel": "GaN", "host": "La", "guest": "Sc", "share": 0.1, "nitrogen": 0}, "what": "one periodic stack of partly crystallised La₀.₉Sc₀.₁O₁.₅ and GaN(0001), with two interfaces", "formula": "Ga120La36Sc4H18N120O69", "method": "Quenched from the melt with the learned potential PET-MAD, and partly relaxed in r²SCAN with the channel's inner planes held. The barriers use this stack's line-up, HSE06 edges for the channel, and dielectric-dependent PBE0 edges for the vibrating glass. The channel is two mirrored halves, whose backs are capped with hydrogen and face each other across a gap.", "check_against_measurements": {"summary": "Barriers for holes were compared with 18 photoemission values from three groups, mostly of simple oxides on GaN. A change of insulator within one group's values was 0.63 eV off, against 1.03 eV for predicting no change, but among the metal oxides alone it was hardly better than predicting no change. Barriers for electrons failed the same check (1.6 eV off, no better than no change), and oxynitrides, the interface's own dipole and the other properties are unchecked.", "properties": {"barrier for holes": {"bar": "missed, with an error in a change of 0.63 eV, where 0.5 was allowed and predicting no change gives 1.03", "least_change_taken_as_resolved": "0.65 eV"}}, "failed": {"barrier for electrons": "an error in a change of 1.63 eV, against a bar of 0.50 and 1.60 for predicting no change"}}, "known_limit": "Against 12 measured cases on GaN and SiC, ten of this method's conduction edges were within about 0.8 eV, as often high as low. MgO's was about 3 eV too low, and that of an oxide of Al and Ti 1.5 eV too high. So a change in the barrier for electrons between insulators was no better than predicting none.", "caveats": ["By our own rule, a cell is partly crystallised if its cations' strongest Bragg peak is over half a perfect crystal's. Glassy ones have 0.15 to 0.4 of it, and some lie between.", "The hybrid's gaps of these glasses can miss those of real films by about 2 eV either way. Silica's is 9.9 eV against a measured 8.9 (Afanas'ev and Stesmans, 2000), and MgO's barriers on GaN are 2.3 eV for holes and 0.1 for electrons, against a measured 1.2 and 2.8 (Supardan and colleagues, 2019)."], "against_photoemission": "This very pair wasn't compared. In the check's La₂O₃ on GaN, the barrier for holes is 0.97 eV below one group's measured value. This design may miss by another amount.", "quench_ps": 13.8, "partly_crystallised": true, "strongest_bragg_peak_of_the_cations": 0.519, "barriers_ev": {"electrons": 1.441, "holes": 0.395}, "r2scan_gap_at_one_k_point_ev": 2.288, "largest_force_left_ev_angstrom": 0.224, "structure_from_learned_potential": {"lattice_angstrom": [[9.567, 5.524, 0.0], [-9.567, 5.524, 0.0], [0.0, 0.0, 48.951]], "sites_fractional": [["Ga", 0.0011, 0.4931, 0.5744], ["Ga", 0.1626, 0.8238, 0.5735], ["Ga", 0.0067, 0.9998, 0.5734], ["Ga", 0.1732, 0.3341, 0.5735], ["Ga", 0.3355, 0.663, 0.5776], ["Ga", 0.3333, 0.1644, 0.5637], ["Ga", 0.5038, 0.4974, 0.5743], ["Ga", 0.666, 0.8369, 0.5764], ["Ga", 0.4966, 0.0047, 0.5745], ["Ga", 0.6678, 0.3286, 0.5639], ["Ga", 0.8335, 0.6701, 0.5745], ["Ga", 0.8333, 0.1641, 0.5725], ["N", 0.1675, 0.6595, 0.561], ["N", 0.3284, 0.9945, 0.5592], ["N", 0.1683, 0.1675, 0.5586], ["N", 0.339, 0.5004, 0.5608], ["N", 0.4978, 0.8357, 0.5626], ["N", 0.5017, 0.3311, 0.5579], ["N", 0.6657, 0.6685, 0.5613], ["N", 0.8366, 0.9979, 0.5608], ["N", 0.6662, 0.1616, 0.5583], ["N", 0.8344, 0.4999, 0.5609], ["N", 0.0004, 0.8298, 0.5598], ["N", 0.0031, 0.3297, 0.56], ["Ga", 0.1678, 0.6654, 0.521], ["Ga", 0.3327, 0.9963, 0.519], ["Ga", 0.1638, 0.1668, 0.5187], ["Ga", 0.334, 0.501, 0.5209], ["Ga", 0.4994, 0.8323, 0.5217], ["Ga", 0.5002, 0.3355, 0.5176], ["Ga", 0.6668, 0.668, 0.5211], ["Ga", 0.8331, 0.9986, 0.5208], ["Ga", 0.6666, 0.1632, 0.5186], ["Ga", 0.837, 0.5036, 0.5196], ["Ga", 0.0004, 0.8331, 0.5203], ["Ga", 0.0005, 0.3332, 0.5203], ["N", 0.0, 0.5, 0.507], ["N", 0.1667, 0.8333, 0.507], ["N", 0.0, 0.0, 0.507], ["N", 0.1667, 0.3333, 0.507], ["N", 0.3333, 0.6667, 0.507], ["N", 0.3333, 0.1667, 0.507], ["N", 0.5, 0.5, 0.507], ["N", 0.6667, 0.8333, 0.507], ["N", 0.5, 0.0, 0.507], ["N", 0.6667, 0.3333, 0.507], ["N", 0.8333, 0.6667, 0.507], ["N", 0.8333, 0.1667, 0.507], ["Ga", 0.0, 0.5, 0.4671], ["Ga", 0.1667, 0.8333, 0.4671], ["Ga", 0.0, 0.0, 0.4671], ["Ga", 0.1667, 0.3333, 0.4671], ["Ga", 0.3333, 0.6667, 0.4671], ["Ga", 0.3333, 0.1667, 0.4671], ["Ga", 0.5, 0.5, 0.4671], ["Ga", 0.6667, 0.8333, 0.4671], ["Ga", 0.5, 0.0, 0.4671], ["Ga", 0.6667, 0.3333, 0.4671], ["Ga", 0.8333, 0.6667, 0.4671], ["Ga", 0.8333, 0.1667, 0.4671], ["N", 0.1667, 0.6667, 0.454], ["N", 0.3333, 1.0, 0.454], ["N", 0.1667, 0.1667, 0.454], ["N", 0.3333, 0.5, 0.454], ["N", 0.5, 0.8333, 0.454], ["N", 0.5, 0.3333, 0.454], ["N", 0.6667, 0.6667, 0.454], ["N", 0.8333, 1.0, 0.454], ["N", 0.6667, 0.1667, 0.454], ["N", 0.8333, 0.5, 0.454], ["N", 0.0, 0.8333, 0.454], ["N", 1.0, 0.3333, 0.454], ["Ga", 0.1667, 0.6667, 0.414], ["Ga", 0.3333, 1.0, 0.414], ["Ga", 0.1667, 0.1667, 0.414], ["Ga", 0.3333, 0.5, 0.414], ["Ga", 0.5, 0.8333, 0.414], ["Ga", 0.5, 0.3333, 0.414], ["Ga", 0.6667, 0.6667, 0.414], ["Ga", 0.8333, 1.0, 0.414], ["Ga", 0.6667, 0.1667, 0.414], ["Ga", 0.8333, 0.5, 0.414], ["Ga", 0.0, 0.8333, 0.414], ["Ga", 1.0, 0.3333, 0.414], ["N", 0.0, 0.5, 0.4009], ["N", 0.1667, 0.8333, 0.4009], ["N", 0.0, 0.0, 0.4009], ["N", 0.1667, 0.3333, 0.4009], ["N", 0.3333, 0.6667, 0.4009], ["N", 0.3333, 0.1667, 0.4009], ["N", 0.5, 0.5, 0.4009], ["N", 0.6667, 0.8333, 0.4009], ["N", 0.5, 0.0, 0.4009], ["N", 0.6667, 0.3333, 0.4009], ["N", 0.8333, 0.6667, 0.4009], ["N", 0.8333, 0.1667, 0.4009], ["Ga", 0.0, 0.5, 0.361], ["Ga", 0.1667, 0.8333, 0.361], ["Ga", 0.0, 0.0, 0.361], ["Ga", 0.1667, 0.3333, 0.361], ["Ga", 0.3333, 0.6667, 0.361], ["Ga", 0.3333, 0.1667, 0.361], ["Ga", 0.5, 0.5, 0.361], ["Ga", 0.6667, 0.8333, 0.361], ["Ga", 0.5, 0.0, 0.361], ["Ga", 0.6667, 0.3333, 0.361], ["Ga", 0.8333, 0.6667, 0.361], ["Ga", 0.8333, 0.1667, 0.361], ["N", 0.1667, 0.6667, 0.3479], ["N", 0.3333, 1.0, 0.3479], ["N", 0.1667, 0.1667, 0.3479], ["N", 0.3333, 0.5, 0.3479], ["N", 0.5, 0.8333, 0.3479], ["N", 0.5, 0.3333, 0.3479], ["N", 0.6667, 0.6667, 0.3479], ["N", 0.8333, 1.0, 0.3479], ["N", 0.6667, 0.1667, 0.3479], ["N", 0.8333, 0.5, 0.3479], ["N", 0.0, 0.8333, 0.3479], ["N", 1.0, 0.3333, 0.3479], ["H", 0.3333, 1.0, 0.327], ["H", 0.1667, 0.1667, 0.327], ["H", 0.3333, 0.5, 0.327], ["H", 0.5, 0.8333, 0.327], ["H", 0.6667, 0.6667, 0.327], ["H", 0.6667, 0.1667, 0.327], ["H", 0.8333, 0.5, 0.327], ["H", 0.0, 0.8333, 0.327], ["H", 1.0, 0.3333, 0.327], ["Ga", 0.9993, 0.5039, 0.9983], ["Ga", 0.1699, 0.8394, 0.9974], ["Ga", 0.9987, 0.9966, 0.0108], ["Ga", 0.1613, 0.329, 0.9979], ["Ga", 0.3326, 0.6607, 0.9989], ["Ga", 0.3385, 0.1687, 0.0002], ["Ga", 0.5023, 0.4976, 0.0002], ["Ga", 0.6637, 0.8276, 0.0094], ["Ga", 0.5005, 0.9972, 0.9988], ["Ga", 0.6653, 0.3298, 0.9984], ["Ga", 0.8357, 0.6763, 0.9978], ["Ga", 0.8303, 0.1643, 0.0], ["N", 0.1687, 0.67, 0.0116], ["N", 0.3359, 0.0001, 0.0127], ["N", 0.1662, 0.166, 0.0133], ["N", 0.3305, 0.4932, 0.0123], ["N", 0.4972, 0.8296, 0.0135], ["N", 0.5024, 0.333, 0.0136], ["N", 0.6676, 0.6639, 0.0146], ["N", 0.8311, 0.9977, 0.0149], ["N", 0.6652, 0.1639, 0.013], ["N", 0.8316, 0.504, 0.0112], ["N", 0.0029, 0.8315, 0.0141], ["N", 0.998, 0.3336, 0.0121], ["Ga", 0.1666, 0.667, 0.052], ["Ga", 0.3333, 0.9996, 0.0525], ["Ga", 0.1705, 0.1706, 0.054], ["Ga", 0.3331, 0.4992, 0.0524], ["Ga", 0.4965, 0.833, 0.054], ["Ga", 0.5012, 0.3333, 0.053], ["Ga", 0.667, 0.6633, 0.0544], ["Ga", 0.8325, 0.0018, 0.0557], ["Ga", 0.6658, 0.1668, 0.0527], ["Ga", 0.8329, 0.4997, 0.0518], ["Ga", 0.0006, 0.8291, 0.0542], ["Ga", 0.0005, 0.3345, 0.0523], ["N", 0.0, 0.5, 0.0661], ["N", 0.1667, 0.8333, 0.0661], ["N", 0.0, 0.0, 0.0661], ["N", 0.1667, 0.3333, 0.0661], ["N", 0.3333, 0.6667, 0.0661], ["N", 0.3333, 0.1667, 0.0661], ["N", 0.5, 0.5, 0.0661], ["N", 0.6667, 0.8333, 0.0661], ["N", 0.5, 0.0, 0.0661], ["N", 0.6667, 0.3333, 0.0661], ["N", 0.8333, 0.6667, 0.0661], ["N", 0.8333, 0.1667, 0.0661], ["Ga", 0.0, 0.5, 0.1061], ["Ga", 0.1667, 0.8333, 0.1061], ["Ga", 0.0, 0.0, 0.1061], ["Ga", 0.1667, 0.3333, 0.1061], ["Ga", 0.3333, 0.6667, 0.1061], ["Ga", 0.3333, 0.1667, 0.1061], ["Ga", 0.5, 0.5, 0.1061], ["Ga", 0.6667, 0.8333, 0.1061], ["Ga", 0.5, 0.0, 0.1061], ["Ga", 0.6667, 0.3333, 0.1061], ["Ga", 0.8333, 0.6667, 0.1061], ["Ga", 0.8333, 0.1667, 0.1061], ["N", 0.1667, 0.6667, 0.1192], ["N", 0.3333, 1.0, 0.1192], ["N", 0.1667, 0.1667, 0.1192], ["N", 0.3333, 0.5, 0.1192], ["N", 0.5, 0.8333, 0.1192], ["N", 0.5, 0.3333, 0.1192], ["N", 0.6667, 0.6667, 0.1192], ["N", 0.8333, 1.0, 0.1192], ["N", 0.6667, 0.1667, 0.1192], ["N", 0.8333, 0.5, 0.1192], ["N", 0.0, 0.8333, 0.1192], ["N", 1.0, 0.3333, 0.1192], ["Ga", 0.1667, 0.6667, 0.1592], ["Ga", 0.3333, 1.0, 0.1592], ["Ga", 0.1667, 0.1667, 0.1592], ["Ga", 0.3333, 0.5, 0.1592], ["Ga", 0.5, 0.8333, 0.1592], ["Ga", 0.5, 0.3333, 0.1592], ["Ga", 0.6667, 0.6667, 0.1592], ["Ga", 0.8333, 1.0, 0.1592], ["Ga", 0.6667, 0.1667, 0.1592], ["Ga", 0.8333, 0.5, 0.1592], ["Ga", 0.0, 0.8333, 0.1592], ["Ga", 1.0, 0.3333, 0.1592], ["N", 0.0, 0.5, 0.1722], ["N", 0.1667, 0.8333, 0.1722], ["N", 0.0, 0.0, 0.1722], ["N", 0.1667, 0.3333, 0.1722], ["N", 0.3333, 0.6667, 0.1722], ["N", 0.3333, 0.1667, 0.1722], ["N", 0.5, 0.5, 0.1722], ["N", 0.6667, 0.8333, 0.1722], ["N", 0.5, 0.0, 0.1722], ["N", 0.6667, 0.3333, 0.1722], ["N", 0.8333, 0.6667, 0.1722], ["N", 0.8333, 0.1667, 0.1722], ["Ga", 0.0, 0.5, 0.2122], ["Ga", 0.1667, 0.8333, 0.2122], ["Ga", 0.0, 0.0, 0.2122], ["Ga", 0.1667, 0.3333, 0.2122], ["Ga", 0.3333, 0.6667, 0.2122], ["Ga", 0.3333, 0.1667, 0.2122], ["Ga", 0.5, 0.5, 0.2122], ["Ga", 0.6667, 0.8333, 0.2122], ["Ga", 0.5, 0.0, 0.2122], ["Ga", 0.6667, 0.3333, 0.2122], ["Ga", 0.8333, 0.6667, 0.2122], ["Ga", 0.8333, 0.1667, 0.2122], ["N", 0.1667, 0.6667, 0.2253], ["N", 0.3333, 1.0, 0.2253], ["N", 0.1667, 0.1667, 0.2253], ["N", 0.3333, 0.5, 0.2253], ["N", 0.5, 0.8333, 0.2253], ["N", 0.5, 0.3333, 0.2253], ["N", 0.6667, 0.6667, 0.2253], ["N", 0.8333, 1.0, 0.2253], ["N", 0.6667, 0.1667, 0.2253], ["N", 0.8333, 0.5, 0.2253], ["N", 0.0, 0.8333, 0.2253], ["N", 1.0, 0.3333, 0.2253], ["H", 0.3333, 1.0, 0.2461], ["H", 0.1667, 0.1667, 0.2461], ["H", 0.3333, 0.5, 0.2461], ["H", 0.5, 0.8333, 0.2461], ["H", 0.6667, 0.6667, 0.2461], ["H", 0.6667, 0.1667, 0.2461], ["H", 0.8333, 0.5, 0.2461], ["H", 0.0, 0.8333, 0.2461], ["H", 1.0, 0.3333, 0.2461], ["O", 0.6588, 0.3149, 0.9609], ["O", 0.1145, 0.097, 0.8614], ["Sc", 0.1805, 0.5156, 0.871], ["La", 0.983, 0.4222, 0.809], ["La", 0.2965, 0.114, 0.7522], ["La", 0.5803, 0.6511, 0.8742], ["O", 0.1567, 0.4365, 0.7736], ["O", 0.0661, 0.2914, 0.7185], ["La", 0.5018, 0.9506, 0.8738], ["La", 0.9627, 0.7312, 0.695], ["La", 0.8628, 0.8666, 0.6369], ["O", 0.5375, 0.2473, 0.7726], ["O", 0.1451, 0.297, 0.9604], ["O", 0.7917, 0.678, 0.7345], ["O", 0.4032, 0.332, 0.7247], ["O", 0.3312, 0.1762, 0.9633], ["O", 0.7047, 0.9212, 0.859], ["O", 0.924, 0.1233, 0.6576], ["O", 0.2184, 0.5805, 0.8293], ["La", 0.0664, 0.1102, 0.6897], ["La", 0.1184, 0.8803, 0.883], ["O", 0.5045, 0.953, 0.8209], ["O", 0.71, 0.2532, 0.6626], ["La", 0.6982, 0.909, 0.8123], ["La", 0.3605, 0.4664, 0.8092], ["La", 0.3719, 0.4411, 0.6426], ["O", 0.579, 0.4404, 0.6646], ["O", 0.3431, 0.6499, 0.9617], ["O", 0.1552, 0.8804, 0.7255], ["O", 0.8244, 0.1248, 0.964], ["O", 0.3188, 0.8991, 0.9048], ["O", 0.793, 0.2505, 0.7831], ["La", 0.6084, 0.4558, 0.7479], ["La", 0.1012, 0.062, 0.9455], ["La", 0.932, 0.3164, 0.9341], ["O", 0.6768, 0.8646, 0.6138], ["O", 0.3387, 0.4689, 0.8642], ["O", 0.9874, 0.3648, 0.8628], ["La", 0.1491, 0.6388, 0.6396], ["La", 0.3524, 0.472, 0.9353], ["O", 0.5068, 0.746, 0.9056], ["O", 0.1671, 0.8657, 0.9603], ["O", 0.8217, 0.4187, 0.909], ["O", 0.4783, 0.5492, 0.7667], ["O", 0.2076, 0.9411, 0.7853], ["La", 0.9375, 0.3867, 0.6923], ["Sc", 0.8914, 0.4963, 0.8736], ["O", 0.4553, 0.7172, 0.7155], ["O", 0.8744, 0.8331, 0.8009], ["La", 0.374, 0.2697, 0.8727], ["O", 0.2029, 0.9073, 0.8424], ["O", 0.9138, 0.5582, 0.6636], ["O", 0.1185, 0.6243, 0.7012], ["Sc", 0.0038, 0.2825, 0.6294], ["La", 0.2587, 0.7976, 0.8114], ["O", 0.9863, 0.4668, 0.6117], ["La", 0.6355, 0.0379, 0.6396], ["O", 0.1135, 0.4224, 0.6589], ["O", 0.8401, 0.729, 0.9622], ["O", 0.8156, 0.1759, 0.6093], ["La", 0.2606, 0.0298, 0.6337], ["La", 0.2042, 0.7026, 0.9347], ["Sc", 0.6578, 0.1761, 0.7496], ["O", 0.0021, 0.5116, 0.9607], ["La", 0.7209, 0.5202, 0.9373], ["O", 0.9909, 0.6337, 0.7973], ["O", 0.5238, 0.4523, 0.905], ["O", 0.5871, 0.6725, 0.8257], ["La", 0.7691, 0.6083, 0.8228], ["La", 0.5855, 0.2193, 0.8192], ["O", 0.1781, 0.3145, 0.6107], ["O", 0.8305, 0.6538, 0.8675], ["O", 0.4669, 0.066, 0.7288], ["O", 0.9207, 0.0477, 0.9156], ["La", 0.9899, 0.7941, 0.7633], ["O", 0.0789, 0.9078, 0.664], ["O", 0.1646, 0.4776, 0.913], ["O", 0.5067, 0.3786, 0.829], ["O", 0.023, 0.0222, 0.7449], ["O", 0.5113, 0.4444, 0.6093], ["O", 0.8314, 0.669, 0.6118], ["O", 0.6507, 0.0719, 0.9094], ["La", 0.7327, 0.447, 0.6328], ["O", 0.0472, 0.0051, 0.6097], ["O", 0.4111, 0.9907, 0.6677], ["O", 0.7224, 0.3352, 0.7229], ["O", 0.2463, 0.1051, 0.9106], ["La", 0.2961, 0.4902, 0.7344], ["O", 0.3301, 0.6366, 0.6149], ["La", 0.0968, 0.0372, 0.8163], ["La", 0.4611, 0.1164, 0.9339], ["La", 0.6966, 0.8325, 0.7239], ["O", 0.8341, 0.8675, 0.6879], ["O", 0.0927, 0.6454, 0.8816], ["La", 0.3336, 0.8463, 0.7073], ["O", 0.2837, 0.2139, 0.6644], ["O", 0.7957, 0.4159, 0.8353], ["O", 0.1822, 0.8201, 0.6104], ["O", 0.5016, 0.9731, 0.9617], ["O", 0.5336, 0.5155, 0.9636], ["O", 0.4994, 0.1556, 0.8649], ["O", 0.74, 0.0411, 0.7439], ["La", 0.5141, 0.2349, 0.6879], ["La", 0.9825, 0.1876, 0.763], ["O", 0.4951, 0.0684, 0.6093], ["La", 0.6716, 0.9277, 0.9369], ["La", 0.9197, 0.1201, 0.8704], ["O", 0.2254, 0.2257, 0.7885], ["O", 0.9227, 0.1103, 0.8179]]}, "structure_after_r2scan": {"lattice_angstrom": [[9.567, 5.524, 0.0], [-9.567, 5.524, 0.0], [0.0, 0.0, 48.951]], "sites_fractional": [["Ga", 0.9973, 0.4934, 0.5747], ["Ga", 0.1614, 0.826, 0.5743], ["Ga", 0.0031, 0.9997, 0.574], ["Ga", 0.1697, 0.3334, 0.5735], ["Ga", 0.3316, 0.6624, 0.578], ["Ga", 0.3333, 0.1652, 0.5651], ["Ga", 0.5002, 0.4978, 0.574], ["Ga", 0.6623, 0.8379, 0.5767], ["Ga", 0.4944, 0.0067, 0.5745], ["Ga", 0.6647, 0.3269, 0.5651], ["Ga", 0.8304, 0.6726, 0.5747], ["Ga", 0.8307, 0.1645, 0.5723], ["N", 0.1646, 0.6606, 0.5613], ["N", 0.326, 0.9947, 0.559], ["N", 0.1671, 0.1669, 0.559], ["N", 0.3354, 0.5003, 0.5607], ["N", 0.4942, 0.8359, 0.5626], ["N", 0.5003, 0.3318, 0.5578], ["N", 0.6622, 0.6696, 0.5612], ["N", 0.8338, 0.9981, 0.5608], ["N", 0.6644, 0.1617, 0.5579], ["N", 0.8306, 0.5004, 0.5611], ["N", 0.9989, 0.831, 0.5601], ["N", 0.0007, 0.3307, 0.56], ["Ga", 0.1675, 0.6657, 0.5215], ["Ga", 0.3323, 0.9967, 0.5193], ["Ga", 0.1641, 0.1667, 0.5193], ["Ga", 0.3335, 0.5012, 0.5211], ["Ga", 0.4988, 0.8325, 0.522], ["Ga", 0.5, 0.3352, 0.5181], ["Ga", 0.6663, 0.6683, 0.5213], ["Ga", 0.8328, 0.9986, 0.521], ["Ga", 0.6664, 0.1637, 0.5187], ["Ga", 0.8361, 0.5033, 0.5201], ["Ga", 0.0003, 0.8332, 0.5207], ["Ga", 0.0004, 0.3334, 0.5205], ["N", 0.0, 0.5, 0.507], ["N", 0.1667, 0.8333, 0.507], ["N", 0.0, 0.0, 0.507], ["N", 0.1667, 0.3333, 0.507], ["N", 0.3333, 0.6667, 0.507], ["N", 0.3333, 0.1667, 0.507], ["N", 0.5, 0.5, 0.507], ["N", 0.6667, 0.8333, 0.507], ["N", 0.5, 0.0, 0.507], ["N", 0.6667, 0.3333, 0.507], ["N", 0.8333, 0.6667, 0.507], ["N", 0.8333, 0.1667, 0.507], ["Ga", 0.0, 0.5, 0.4671], ["Ga", 0.1667, 0.8333, 0.4671], ["Ga", 0.0, 0.0, 0.4671], ["Ga", 0.1667, 0.3333, 0.4671], ["Ga", 0.3333, 0.6667, 0.4671], ["Ga", 0.3333, 0.1667, 0.4671], ["Ga", 0.5, 0.5, 0.4671], ["Ga", 0.6667, 0.8333, 0.4671], ["Ga", 0.5, 0.0, 0.4671], ["Ga", 0.6667, 0.3333, 0.4671], ["Ga", 0.8333, 0.6667, 0.4671], ["Ga", 0.8333, 0.1667, 0.4671], ["N", 0.1667, 0.6667, 0.454], ["N", 0.3333, 1.0, 0.454], ["N", 0.1667, 0.1667, 0.454], ["N", 0.3333, 0.5, 0.454], ["N", 0.5, 0.8333, 0.454], ["N", 0.5, 0.3333, 0.454], ["N", 0.6667, 0.6667, 0.454], ["N", 0.8333, 1.0, 0.454], ["N", 0.6667, 0.1667, 0.454], ["N", 0.8333, 0.5, 0.454], ["N", 0.0, 0.8333, 0.454], ["N", 1.0, 0.3333, 0.454], ["Ga", 0.1667, 0.6667, 0.414], ["Ga", 0.3333, 1.0, 0.414], ["Ga", 0.1667, 0.1667, 0.414], ["Ga", 0.3333, 0.5, 0.414], ["Ga", 0.5, 0.8333, 0.414], ["Ga", 0.5, 0.3333, 0.414], ["Ga", 0.6667, 0.6667, 0.414], ["Ga", 0.8333, 1.0, 0.414], ["Ga", 0.6667, 0.1667, 0.414], ["Ga", 0.8333, 0.5, 0.414], ["Ga", 0.0, 0.8333, 0.414], ["Ga", 1.0, 0.3333, 0.414], ["N", 0.0, 0.5, 0.4009], ["N", 0.1667, 0.8333, 0.4009], ["N", 0.0, 0.0, 0.4009], ["N", 0.1667, 0.3333, 0.4009], ["N", 0.3333, 0.6667, 0.4009], ["N", 0.3333, 0.1667, 0.4009], ["N", 0.5, 0.5, 0.4009], ["N", 0.6667, 0.8333, 0.4009], ["N", 0.5, 0.0, 0.4009], ["N", 0.6667, 0.3333, 0.4009], ["N", 0.8333, 0.6667, 0.4009], ["N", 0.8333, 0.1667, 0.4009], ["Ga", 0.0, 0.5, 0.361], ["Ga", 0.1667, 0.8333, 0.361], ["Ga", 0.0, 0.0, 0.361], ["Ga", 0.1667, 0.3333, 0.361], ["Ga", 0.3333, 0.6667, 0.361], ["Ga", 0.3333, 0.1667, 0.361], ["Ga", 0.5, 0.5, 0.361], ["Ga", 0.6667, 0.8333, 0.361], ["Ga", 0.5, 0.0, 0.361], ["Ga", 0.6667, 0.3333, 0.361], ["Ga", 0.8333, 0.6667, 0.361], ["Ga", 0.8333, 0.1667, 0.361], ["N", 0.1667, 0.6667, 0.3479], ["N", 0.3333, 1.0, 0.3479], ["N", 0.1667, 0.1667, 0.3479], ["N", 0.3333, 0.5, 0.3479], ["N", 0.5, 0.8333, 0.3479], ["N", 0.5, 0.3333, 0.3479], ["N", 0.6667, 0.6667, 0.3479], ["N", 0.8333, 1.0, 0.3479], ["N", 0.6667, 0.1667, 0.3479], ["N", 0.8333, 0.5, 0.3479], ["N", 0.0, 0.8333, 0.3479], ["N", 1.0, 0.3333, 0.3479], ["H", 0.3333, 1.0, 0.327], ["H", 0.1667, 0.1667, 0.327], ["H", 0.3333, 0.5, 0.327], ["H", 0.5, 0.8333, 0.327], ["H", 0.6667, 0.6667, 0.327], ["H", 0.6667, 0.1667, 0.327], ["H", 0.8333, 0.5, 0.327], ["H", 0.0, 0.8333, 0.327], ["H", 1.0, 0.3333, 0.327], ["Ga", 0.0041, 0.5101, 0.9982], ["Ga", 0.1707, 0.8386, 0.9971], ["Ga", 0.9997, 0.9978, 0.0091], ["Ga", 0.1636, 0.3349, 0.9987], ["Ga", 0.3357, 0.666, 0.9983], ["Ga", 0.3371, 0.1669, 0.0015], ["Ga", 0.5023, 0.4979, 0.9999], ["Ga", 0.6661, 0.8295, 0.0072], ["Ga", 0.5015, 0.0016, 0.9981], ["Ga", 0.6695, 0.3372, 0.9981], ["Ga", 0.8369, 0.6802, 0.9983], ["Ga", 0.8327, 0.1702, 0.9994], ["N", 0.1725, 0.6726, 0.0122], ["N", 0.3363, 0.999, 0.0133], ["N", 0.1658, 0.1687, 0.0135], ["N", 0.3334, 0.4982, 0.0124], ["N", 0.5014, 0.8348, 0.0129], ["N", 0.5033, 0.3338, 0.0137], ["N", 0.6668, 0.6652, 0.0146], ["N", 0.8326, 0.0009, 0.014], ["N", 0.6669, 0.1687, 0.0126], ["N", 0.8352, 0.5089, 0.0115], ["N", 0.005, 0.8344, 0.0143], ["N", 0.9992, 0.3377, 0.0124], ["Ga", 0.1673, 0.6674, 0.0519], ["Ga", 0.3334, 0.9988, 0.0525], ["Ga", 0.1694, 0.17, 0.0539], ["Ga", 0.3335, 0.5001, 0.0522], ["Ga", 0.4974, 0.8336, 0.0532], ["Ga", 0.5016, 0.3337, 0.0529], ["Ga", 0.6666, 0.6641, 0.054], ["Ga", 0.8325, 0.0018, 0.0548], ["Ga", 0.6657, 0.1673, 0.0522], ["Ga", 0.8335, 0.5006, 0.0517], ["Ga", 0.001, 0.8301, 0.0539], ["Ga", 0.0003, 0.335, 0.0522], ["N", 0.0, 0.5, 0.0661], ["N", 0.1667, 0.8333, 0.0661], ["N", 0.0, 0.0, 0.0661], ["N", 0.1667, 0.3333, 0.0661], ["N", 0.3333, 0.6667, 0.0661], ["N", 0.3333, 0.1667, 0.0661], ["N", 0.5, 0.5, 0.0661], ["N", 0.6667, 0.8333, 0.0661], ["N", 0.5, 0.0, 0.0661], ["N", 0.6667, 0.3333, 0.0661], ["N", 0.8333, 0.6667, 0.0661], ["N", 0.8333, 0.1667, 0.0661], ["Ga", 0.0, 0.5, 0.1061], ["Ga", 0.1667, 0.8333, 0.1061], ["Ga", 0.0, 0.0, 0.1061], ["Ga", 0.1667, 0.3333, 0.1061], ["Ga", 0.3333, 0.6667, 0.1061], ["Ga", 0.3333, 0.1667, 0.1061], ["Ga", 0.5, 0.5, 0.1061], ["Ga", 0.6667, 0.8333, 0.1061], ["Ga", 0.5, 0.0, 0.1061], ["Ga", 0.6667, 0.3333, 0.1061], ["Ga", 0.8333, 0.6667, 0.1061], ["Ga", 0.8333, 0.1667, 0.1061], ["N", 0.1667, 0.6667, 0.1192], ["N", 0.3333, 1.0, 0.1192], ["N", 0.1667, 0.1667, 0.1192], ["N", 0.3333, 0.5, 0.1192], ["N", 0.5, 0.8333, 0.1192], ["N", 0.5, 0.3333, 0.1192], ["N", 0.6667, 0.6667, 0.1192], ["N", 0.8333, 1.0, 0.1192], ["N", 0.6667, 0.1667, 0.1192], ["N", 0.8333, 0.5, 0.1192], ["N", 0.0, 0.8333, 0.1192], ["N", 1.0, 0.3333, 0.1192], ["Ga", 0.1667, 0.6667, 0.1592], ["Ga", 0.3333, 1.0, 0.1592], ["Ga", 0.1667, 0.1667, 0.1592], ["Ga", 0.3333, 0.5, 0.1592], ["Ga", 0.5, 0.8333, 0.1592], ["Ga", 0.5, 0.3333, 0.1592], ["Ga", 0.6667, 0.6667, 0.1592], ["Ga", 0.8333, 1.0, 0.1592], ["Ga", 0.6667, 0.1667, 0.1592], ["Ga", 0.8333, 0.5, 0.1592], ["Ga", 0.0, 0.8333, 0.1592], ["Ga", 1.0, 0.3333, 0.1592], ["N", 0.0, 0.5, 0.1722], ["N", 0.1667, 0.8333, 0.1722], ["N", 0.0, 0.0, 0.1722], ["N", 0.1667, 0.3333, 0.1722], ["N", 0.3333, 0.6667, 0.1722], ["N", 0.3333, 0.1667, 0.1722], ["N", 0.5, 0.5, 0.1722], ["N", 0.6667, 0.8333, 0.1722], ["N", 0.5, 0.0, 0.1722], ["N", 0.6667, 0.3333, 0.1722], ["N", 0.8333, 0.6667, 0.1722], ["N", 0.8333, 0.1667, 0.1722], ["Ga", 0.0, 0.5, 0.2122], ["Ga", 0.1667, 0.8333, 0.2122], ["Ga", 0.0, 0.0, 0.2122], ["Ga", 0.1667, 0.3333, 0.2122], ["Ga", 0.3333, 0.6667, 0.2122], ["Ga", 0.3333, 0.1667, 0.2122], ["Ga", 0.5, 0.5, 0.2122], ["Ga", 0.6667, 0.8333, 0.2122], ["Ga", 0.5, 0.0, 0.2122], ["Ga", 0.6667, 0.3333, 0.2122], ["Ga", 0.8333, 0.6667, 0.2122], ["Ga", 0.8333, 0.1667, 0.2122], ["N", 0.1667, 0.6667, 0.2253], ["N", 0.3333, 1.0, 0.2253], ["N", 0.1667, 0.1667, 0.2253], ["N", 0.3333, 0.5, 0.2253], ["N", 0.5, 0.8333, 0.2253], ["N", 0.5, 0.3333, 0.2253], ["N", 0.6667, 0.6667, 0.2253], ["N", 0.8333, 1.0, 0.2253], ["N", 0.6667, 0.1667, 0.2253], ["N", 0.8333, 0.5, 0.2253], ["N", 0.0, 0.8333, 0.2253], ["N", 1.0, 0.3333, 0.2253], ["H", 0.3333, 1.0, 0.2461], ["H", 0.1667, 0.1667, 0.2461], ["H", 0.3333, 0.5, 0.2461], ["H", 0.5, 0.8333, 0.2461], ["H", 0.6667, 0.6667, 0.2461], ["H", 0.6667, 0.1667, 0.2461], ["H", 0.8333, 0.5, 0.2461], ["H", 0.0, 0.8333, 0.2461], ["H", 1.0, 0.3333, 0.2461], ["O", 0.6744, 0.338, 0.9606], ["O", 0.1277, 0.1216, 0.8634], ["Sc", 0.2029, 0.553, 0.8696], ["La", 0.0003, 0.4563, 0.8084], ["La", 0.3043, 0.1284, 0.7508], ["La", 0.5856, 0.7049, 0.8728], ["O", 0.1717, 0.4594, 0.7729], ["O", 0.048, 0.3019, 0.7187], ["La", 0.4986, 0.9949, 0.8713], ["La", 0.9502, 0.7358, 0.6955], ["La", 0.8503, 0.8735, 0.6386], ["O", 0.5335, 0.2294, 0.7713], ["O", 0.1513, 0.3119, 0.9613], ["O", 0.789, 0.6812, 0.7369], ["O", 0.4172, 0.3539, 0.7276], ["O", 0.3239, 0.1593, 0.9652], ["O", 0.7125, 0.9655, 0.86], ["O", 0.9035, 0.1183, 0.657], ["O", 0.2353, 0.6186, 0.8279], ["La", 0.0491, 0.113, 0.6915], ["La", 0.1078, 0.8929, 0.8802], ["O", 0.5189, 0.9916, 0.8208], ["O", 0.7081, 0.2652, 0.6624], ["La", 0.7147, 0.9542, 0.8105], ["La", 0.3828, 0.5114, 0.8054], ["La", 0.3584, 0.4417, 0.6427], ["O", 0.5669, 0.447, 0.6637], ["O", 0.3576, 0.6676, 0.9614], ["O", 0.152, 0.8825, 0.726], ["O", 0.8325, 0.1422, 0.9631], ["O", 0.3168, 0.9633, 0.9053], ["O", 0.8035, 0.2786, 0.7838], ["La", 0.6114, 0.4665, 0.7557], ["La", 0.1098, 0.0993, 0.943], ["La", 0.9422, 0.3473, 0.9331], ["O", 0.6679, 0.8701, 0.6137], ["O", 0.3591, 0.5007, 0.8597], ["O", 0.0079, 0.4048, 0.8614], ["La", 0.1389, 0.6399, 0.6402], ["La", 0.356, 0.4828, 0.934], ["O", 0.471, 0.7848, 0.8999], ["O", 0.1614, 0.8514, 0.9605], ["O", 0.8387, 0.456, 0.9085], ["O", 0.4951, 0.6008, 0.7619], ["O", 0.2095, 0.9683, 0.7854], ["La", 0.9275, 0.396, 0.6915], ["Sc", 0.9134, 0.5308, 0.8729], ["O", 0.4423, 0.723, 0.7131], ["O", 0.8945, 0.8814, 0.8002], ["La", 0.3755, 0.3038, 0.8736], ["O", 0.2223, 0.9361, 0.8423], ["O", 0.8968, 0.5664, 0.6629], ["O", 0.1198, 0.6425, 0.694], ["Sc", 0.9945, 0.2796, 0.6295], ["La", 0.2758, 0.8321, 0.8093], ["O", 0.9778, 0.4685, 0.6117], ["La", 0.6295, 0.0507, 0.6396], ["O", 0.1054, 0.4195, 0.6585], ["O", 0.8319, 0.7432, 0.9639], ["O", 0.8094, 0.1808, 0.6085], ["La", 0.2498, 0.0374, 0.6355], ["La", 0.2383, 0.7399, 0.9318], ["Sc", 0.6555, 0.1767, 0.7497], ["O", 0.0182, 0.5269, 0.9612], ["La", 0.7281, 0.548, 0.9361], ["O", 0.0067, 0.6668, 0.7962], ["O", 0.5523, 0.5192, 0.9034], ["O", 0.6053, 0.7169, 0.8255], ["La", 0.7962, 0.6542, 0.8222], ["La", 0.6123, 0.2608, 0.8162], ["O", 0.1687, 0.3128, 0.6104], ["O", 0.8711, 0.7007, 0.868], ["O", 0.4719, 0.0711, 0.7266], ["O", 0.9242, 0.072, 0.9143], ["La", 0.9948, 0.8207, 0.7629], ["O", 0.0668, 0.9149, 0.6648], ["O", 0.1738, 0.4945, 0.9112], ["O", 0.5854, 0.4595, 0.8061], ["O", 0.0523, 0.0624, 0.7441], ["O", 0.4999, 0.4422, 0.6088], ["O", 0.8219, 0.6781, 0.6117], ["O", 0.6536, 0.1134, 0.909], ["La", 0.722, 0.4545, 0.6321], ["O", 0.034, 0.0078, 0.6105], ["O", 0.4097, 0.0081, 0.6661], ["O", 0.7249, 0.3387, 0.7234], ["O", 0.2892, 0.2389, 0.9158], ["La", 0.3004, 0.4986, 0.7322], ["O", 0.3219, 0.6333, 0.615], ["La", 0.1193, 0.0748, 0.8161], ["La", 0.4786, 0.1562, 0.9345], ["La", 0.671, 0.8173, 0.7287], ["O", 0.8251, 0.8738, 0.692], ["O", 0.1193, 0.6807, 0.8817], ["La", 0.3276, 0.8564, 0.7046], ["O", 0.2698, 0.2201, 0.6664], ["O", 0.8162, 0.4569, 0.8357], ["O", 0.1808, 0.8286, 0.6111], ["O", 0.5053, 0.9912, 0.9607], ["O", 0.5295, 0.5065, 0.9634], ["O", 0.5095, 0.209, 0.8614], ["O", 0.7289, 0.0271, 0.754], ["La", 0.5192, 0.2535, 0.6895], ["La", 0.9876, 0.2088, 0.7633], ["O", 0.4952, 0.0859, 0.6077], ["La", 0.6776, 0.9651, 0.9335], ["La", 0.9344, 0.1569, 0.8687], ["O", 0.2644, 0.2654, 0.7911], ["O", 0.9428, 0.151, 0.819]]}, "definitions": "The barrier for holes is the channel's valence edge less the insulator's, and that for electrons is the insulator's conduction edge less the channel's. By our own rule, the glass's valence edge passes over one filled level for every 20 anions, which in oxides usually puts it 0.2 to 0.7 eV under the highest, and with nitrogen can put it further. Its conduction edge passes over up to as many empty levels that are spread over fewer than ten atoms.", "run_times": ["r²SCAN and HSE06 on the channel's crystal (4 atoms): 11 s on 16 vCPUs (Intel Xeon).", "melt, quench and vibrations of the glass with PET-MAD, 6 runs (95 atoms): 1,626 to 1,825 s each on 4 vCPUs (AMD EPYC).", "r²SCAN relaxation of the glass in the DFT code, 6 runs (95 atoms): 167 to 710 s each on 16 vCPUs (AMD EPYC, Intel Xeon).", "levels of the glass in the DFT code, once with HSE06 and twice with dielectric-dependent PBE0, 6 runs (95 atoms): 281 to 521 s each on 16 vCPUs (AMD EPYC).", "melt and quench of the insulator on the channel with PET-MAD, 10 runs (277 atoms): 758 to 1,198 s each on 16 vCPUs (AMD EPYC, Intel Xeon).", "r²SCAN relaxation of the stack in the DFT code, 10 runs (367 atoms): 525 to 1,935 s each on 16 vCPUs (Intel Xeon)."]}